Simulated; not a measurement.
{"what": "The passage of one Mg atom through monolayer 1T-ZrS₂ with two S vacancies, one in each face and as close as they can be.", "series": ["Metals through monolayer 1T-ZrS₂ with two S vacancies, one in each face and as close as they can be (the metal changes)", "Mg through openings in monolayer 1T-ZrS₂ (the opening changes)", "Mg through sheets with two chalcogen vacancies, one in each face and as close as they can be (the sheet changes)"], "method": "Plane-wave PAW DFT in our DFT code, with a smooth cutoff about 330 eV, Gaussian smearing of 0.01 eV, a dipole correction and a search for lower electronic states at each minimum and top. Structures, and every value that names no other method, are from r²SCAN+rVV10 on Γ alone, at its own lattice constant. The values of HSE06+rVV10, rev-vdW-DF2, RPBE are single points at those structures, and not their own minima or saddles. HSE06's rVV10 has our DFT code's own fitted damping. RPBE has no dispersion. Each value under energies includes the change that r²SCAN+rVV10 gave on a Γ-centred 3×3 k-mesh. The periodic cell is neutral, with one guest, and the sheet free-standing, with no substrate, metal film or field. Energies are static, with no zero-point or thermal terms, and with collinear spin and no spin–orbit coupling.", "search": "The learned potential PET-MAD-S 1.6 proposed the structures: it dropped the atom on up to ten spots of each face (or of one, where they're alike) and put it at 16 random places in the sheet, all within 3.4 Å of the defect's middle, and relaxed 15 ways through, of which 2 had their minima relaxed in DFT. The minima and tops given here were then relaxed in r²SCAN+rVV10, with every atom free and the cell fixed, the tops by a climbing elastic band. The atom was also dropped into the widest channel in r²SCAN+rVV10 itself. The path is the lowest over all those hops, which may be joined through copies by symmetry. Hops that looked far lower than the highest weren't climbed. No path was tried on which the atom stays behind in place of one of the sheet's, so a lower route may exist.", "lab_check": "The barriers are unchecked, as we found no measured one for a metal's passage through a known opening. Against related measurements, mostly on supported sheets or bulk crystals, r²SCAN+rVV10 missed two of our marks. Taking a top under the free atom's energy plus 0.3 eV as passable, it gave 4 of 5 reported outcomes (3 of them inferred with DFT's help), but not the only one that was blocked, Au at bilayer silica. For K on graphene it gave a binding 46% (0.46 eV) stronger, and a height just over 7% lower, than those on graphite, against marks of 25% and 7%. It met our marks on 6 bond lengths in graphene's holes (1.2% off on average; 4 are EXAFS fits of N-doped carbon powders) and on adatoms' sites and magnetism (5 of 6 right, but not Co's site).", "known_errors": "The search can miss a lower path or minimum. A second one, with other random starts and twice the effort, moved 5 of 58 random cases' barriers by over 0.1 eV: one down by 0.4 eV (53%), and four up by 8 to 14%. Another learned potential led DFT to a barrier over 0.1 eV lower in 2 of 27 (by 4 to 5%), and to such a deeper minimum in 1 of 28 (by 7% of its binding). Cells about twice as large moved 10 barriers by 0.05 eV on average (1.5% of their mean, but 45% of the smallest), and their binding energies by up to 7%, though the cases that depend most on the k-mesh weren't among them. In 4 cases VASP, on the same structures, differed by up to 0.02 eV in the barrier (at most 8%) and up to 0.13 eV in the binding energy (29% of that one).", "definitions": "A minimum counts if the guest has pulled none of the sheet's atoms from its place and lies within 4.2 Å of the defect's axis, or else only where no other was found. A landing is the lowest such one that an atom dropped from that side relaxed into, which can lie within the sheet, or at which the proposed paths stopped at over 1.9 Å from the middle on that side, if the way from there has the same top. A barrier is the path's top over that landing, so it leaves out the energy to get away again afterwards. The binding energy is the free atom's and the empty sheet's, less that of the deepest minimum that counts, which needn't lie on the path. A height is over the sheet's middle plane, as that lies about the atom. The solid metal is hcp Mg.", "empty_sheet": {"cell": "Zr16S30", "unstrained_lattice_constant_A": 3.678, "faces_are_alike": true, "widest_straight_channel_radius_to_the_nuclei_A": 2.24, "cell_moment_muB": {"r²SCAN+rVV10": 2.0, "HSE06+rVV10": 2.0, "rev-vdW-DF2": 2.0, "RPBE": 2.0}, "about_the_moments": "On the finer k-mesh r²SCAN+rVV10 gives the cell 2.22 μB, so these moments, and the splitting of any levels, come partly from the coarser one.", "highest_filled_and_lowest_empty_level_from_the_upper_vacuum_eV": {"r²SCAN+rVV10": [-5.22, -5.12], "HSE06+rVV10": [-5.25, -4.98]}, "about": "This is the lowest form that was found from starts near the plain cut. One whose atoms have hopped to other sites could be lower.", "largest_move_as_the_opening_relaxed_A": 0.41}, "free_atom_moment_muB": {"r²SCAN+rVV10": 0.0, "HSE06+rVV10": 0.0, "rev-vdW-DF2": 0.0, "RPBE": 0.0}, "energies": {"barrier_from_above_eV": {"r²SCAN+rVV10": 1.58, "HSE06+rVV10": 1.37, "rev-vdW-DF2": 1.39, "RPBE": 1.54}, "binding_energy_eV": {"r²SCAN+rVV10": 1.75, "HSE06+rVV10": 1.62, "rev-vdW-DF2": 1.51, "RPBE": 1.21}, "top_over_the_free_atom_eV": {"r²SCAN+rVV10": -0.17, "HSE06+rVV10": -0.25, "rev-vdW-DF2": -0.12, "RPBE": 0.33}, "deepest_minimum_over_the_solid_metal_eV": {"r²SCAN+rVV10": 0.06}, "top_over_the_solid_metal_eV": {"r²SCAN+rVV10": 1.64}, "deepest_minimum_over_an_adatom_on_the_perfect_sheet_eV": {"r²SCAN+rVV10": 0.25, "HSE06+rVV10": 0.03, "rev-vdW-DF2": 0.2, "RPBE": 0.25}, "top_over_an_adatom_on_the_perfect_sheet_eV": {"r²SCAN+rVV10": 1.83, "HSE06+rVV10": 1.4, "rev-vdW-DF2": 1.6, "RPBE": 1.79}}, "agreement": {"barrier_from_above": "The 4 functionals span 0.21 eV (13% of r²SCAN+rVV10's value), and agree on the sign.", "binding_energy": "The 4 functionals span 0.54 eV (31% of r²SCAN+rVV10's value), and agree on the sign.", "top_over_the_free_atom": "The 4 functionals span 0.58 eV (341% of r²SCAN+rVV10's value), and differ in sign."}, "rates": {"about": "log₁₀ of the passages a second of an atom at the upper landing, by Arrhenius's law with an assumed, and not calculated, attempt frequency of 10¹³ per second. It leaves out getting away on the far side, and the atom's leaving by easier ways.", "at_100_C": {"r²SCAN+rVV10": -8.3, "HSE06+rVV10": -5.5, "rev-vdW-DF2": -5.8, "RPBE": -7.8, "spread_in_decades": 2.8}, "at_400_C": {"r²SCAN+rVV10": 1.2, "HSE06+rVV10": 2.7, "rev-vdW-DF2": 2.6, "RPBE": 1.5, "spread_in_decades": 1.6}}, "landing_from_above": {"height_A": 1.98, "nearest_neighbours_A": {"S": [2.49, 2.49], "Zr": [3.07, 3.07]}, "guest_hirshfeld_moment_muB": 0.0, "guest_bader_charge_e": 0.86, "largest_move_of_a_sheet_atom_A": 0.23, "cell_moment_muB": {"r²SCAN+rVV10": 0.0, "HSE06+rVV10": 0.0, "rev-vdW-DF2": 0.0, "RPBE": 0.0}, "about_the_moments": "On the finer k-mesh r²SCAN+rVV10 gives the cell 0.22 μB, so these moments, and the splitting of any levels, come partly from the coarser one.", "highest_filled_and_lowest_empty_level_from_the_upper_vacuum_eV": {"r²SCAN+rVV10": [-4.84, -4.7], "HSE06+rVV10": [-4.87, -4.55]}}, "top_of_the_path": {"height_A": -0.19, "nearest_neighbours_A": {"S": [2.45, 2.48, 2.63], "Zr": [2.89, 3.04, 3.31]}, "guest_hirshfeld_moment_muB": 0.0, "guest_bader_charge_e": 1.49, "sheet_bonds_made": ["S–Zr from 4.22 to 2.77 Å"], "largest_move_of_a_sheet_atom_A": 1.38, "cell_moment_muB": {"r²SCAN+rVV10": 0.0, "HSE06+rVV10": 0.0, "rev-vdW-DF2": 0.0, "RPBE": 0.0}, "about_the_moments": "On the finer k-mesh r²SCAN+rVV10 gives the cell 0.44 μB, so these moments, and the splitting of any levels, come partly from the coarser one.", "highest_filled_and_lowest_empty_level_from_the_upper_vacuum_eV": {"r²SCAN+rVV10": [-5.3, -5.11], "HSE06+rVV10": [-5.38, -5.0]}, "energy_of_bending_the_sheet_alone_eV": 1.46}, "path": {"about": "From above to below, in r²SCAN+rVV10, without the finer mesh. Energies count from the landing from above, and the images' include the smearing's entropy.", "steps": [{"minimum_eV": 0.0, "height_A": 1.98, "nearest_neighbours_A": {"S": [2.49, 2.49], "Zr": [3.07, 3.07]}}, {"hop": "climbed", "top_eV": 1.59, "images_height_A": [1.98, 1.97, 1.88, 1.21, -0.19, -1.27, -1.86, -1.98], "images_eV": [0.0, 0.31, 0.55, 0.9, 1.59, 1.37, 0.49, 0.0], "images_cell_moment_muB": [0, 0, 0, 0, 0, 0, 0, 0]}, {"minimum_eV": 0.0, "height_A": -1.98, "nearest_neighbours_A": {"S": [2.49, 2.49], "Zr": [3.07, 3.07]}}], "crosses_this_far_from_the_axis_A": 0.4}, "structures": {"about": "Cartesian positions in Å, from r²SCAN+rVV10, of the guest and of 24 of the sheet's atoms about its way.", "cell": [[14.714, 0.0, 0.0], [-7.357, 12.742, 0.0], [0.0, 0.0, 17.0]], "empty": ["Zr -1.08 1.88 0.00", "Zr -2.81 4.87 0.00", "S -0.90 3.76 1.49", "S -2.80 2.66 -1.49", "Zr 2.81 -4.87 0.00", "Zr 1.08 -1.88 0.00", "S 2.80 -2.66 1.49", "S 0.90 -3.76 -1.49", "Zr 3.03 1.75 -0.27", "S 4.54 0.57 1.35", "S 2.62 -0.50 -1.39", "Zr 0.93 4.80 -0.05", "S 2.76 3.65 1.35", "S 0.88 2.52 -1.39", "Zr 4.62 -1.59 -0.05", "S 4.75 2.74 -1.58", "S -4.75 -2.74 1.58", "Zr -4.62 1.59 0.05", "S -2.62 0.50 1.38", "S -4.54 -0.57 -1.35", "Zr -0.93 -4.80 0.05", "Zr -3.03 -1.75 0.27", "S -0.88 -2.52 1.39", "S -2.76 -3.65 -1.35"], "landing_from_above": ["Mg -0.24 -0.14 1.94", "Zr -1.03 1.98 -0.14", "Zr -2.82 4.87 -0.06", "S -0.90 3.76 1.46", "S -2.86 2.67 -1.56", "Zr 2.81 -4.87 -0.06", "Zr 1.20 -1.88 -0.14", "S 2.81 -2.66 1.46", "S 0.88 -3.81 -1.56", "Zr 2.87 1.66 -0.12", "S 4.52 0.52 1.43", "S 2.75 -0.51 -1.47", "Zr 0.93 4.84 -0.05", "S 2.71 3.65 1.43", "S 0.93 2.64 -1.48", "Zr 4.66 -1.61 -0.05", "S 4.64 2.68 -1.46", "S -4.73 -2.73 1.63", "Zr -4.66 1.64 0.02", "S -2.56 0.55 1.37", "S -4.52 -0.57 -1.33", "Zr -0.92 -4.86 0.02", "Zr -3.04 -1.76 0.28", "S -0.81 -2.49 1.37", "S -2.75 -3.63 -1.33"], "top_of_the_path": ["Mg 0.18 0.32 -0.28", "Zr -1.34 2.88 -0.93", "Zr -3.05 4.98 0.04", "S -1.05 3.72 1.36", "S -3.42 3.19 -2.13", "Zr 2.84 -4.97 0.23", "Zr 1.26 -2.23 0.54", "S 3.11 -2.90 1.95", "S 0.96 -3.75 -1.29", "Zr 3.16 1.70 0.08", "S 4.76 0.54 1.61", "S 2.58 -0.60 -0.86", "Zr 1.00 4.73 0.23", "S 2.81 3.63 1.64", "S 1.09 2.42 -1.25", "Zr 4.65 -1.69 0.35", "S 4.72 2.72 -1.39", "S -4.63 -2.65 1.36", "Zr -4.58 1.68 -0.50", "S -2.19 0.71 0.19", "S -4.69 -0.62 -1.68", "Zr -0.95 -4.81 0.09", "Zr -3.02 -1.73 -0.14", "S -1.06 -2.41 1.34", "S -2.74 -3.76 -1.49"]}, "run_times": ["relaxation with r²SCAN+rVV10 in our DFT code (3 atoms): 7 s on 8 vCPUs (AMD EPYC).", "starting structures, relaxed by the learned potential PET-MAD-S 1.6 (46 atoms): 48 s on 4 vCPUs (AMD EPYC).", "r²SCAN+rVV10 relaxations in our DFT code, with searches for lower electronic states, 21 runs (46 to 47 atoms): 123 to 854 s each on 16 vCPUs (AMD EPYC, Intel Xeon).", "a search for resting places and paths, by the learned potential PET-MAD-S 1.6 (47 atoms): 209 s on 8 vCPUs (Intel Xeon).", "r²SCAN+rVV10 climbing elastic band in our DFT code, with a search for lower electronic states at its top, 2 runs (47 atoms): 229 to 470 s each on 16 vCPUs (AMD EPYC, Intel Xeon).", "single points in our DFT code, with searches for lower electronic states, by r²SCAN+rVV10, rev-vdW-DF2, RPBE, 4 runs (1 to 47 atoms): 33 to 1,249 s each on 16 vCPUs (AMD EPYC, Intel Xeon).", "HSE06+rVV10 single point in our DFT code, started from r²SCAN+rVV10's, with searches for lower electronic states, 2 runs (47 atoms): 42 to 63 s each on one H100.", "single points in our DFT code, with searches for lower electronic states, by r²SCAN+rVV10 (46 atoms): 275 s on 16 vCPUs (Intel Xeon).", "HSE06+rVV10 single point in our DFT code, started from r²SCAN+rVV10's, with searches for lower electronic states, 2 runs (1 to 46 atoms): 12 to 54 s each on one H200.", "r²SCAN+rVV10 relaxation of the solid metal in our DFT code (2 atoms): 10 s on 8 vCPUs (Intel Xeon)."]}